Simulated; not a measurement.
{"formula": "U3Pd3Sb4", "space_group": "I-43d", "property": "effective masses", "method": {"name": "r²SCAN without spin–orbit coupling or phonons, as the bare bands' conductivity masses, averaged over each edge's carriers at 300 K", "program": "The DFT code and BoltzTraP2 26.3.1"}, "notes": ["The distance to the next band is the least at one k-point, among the states within 0.1 eV of the edge.", "The masses are averaged over magnetic domains.", "The moments are held in their order, which a real crystal may have lost at 300 K. Another order, even of nearly the same energy, can halve or double a heavy mass.", "In reality an actinide's 5f bands are much changed by spin–orbit coupling and by correlation, which are left out, so the figures for any edge that is made of them are only a rough guide.", "The remaining notes are on the crystal's structure and ground state.", "A partly filled 5f shell has several states in r²SCAN, and a calculation can end in one that is up to 0.1 eV per atom above the lowest, with another gap and another ranking of the magnetic orders.", "The ground state's moments on uranium are the spins alone, without the orbital moments that spin–orbit coupling brings. The real moments on uranium, and their order, may be quite different, or they may vanish.", "The ground state's band edges weren't searched for again with spin–orbit coupling, so its gap with that may be too wide. The ground state's two gaps alone don't show whether spin–orbit coupling has inverted the bands.", "r²SCAN can choose the wrong magnetic order, or give one to a crystal that really has none."], "caution": "Some of these results are doubtful; see the notes after them.", "values": {"electron_mass_mₑ": 9.8, "electron_density_of_states_mass_mₑ": 11, "effective_density_of_conduction_states_at_300_K_per_cm3": 9.3e+20, "distance_to_the_next_conduction_band_of_its_spin_eV": 0.0, "hole_mass_mₑ": 3.0, "hole_density_of_states_mass_mₑ": 4.0, "effective_density_of_valence_states_at_300_K_per_cm3": 2e+20, "distance_to_the_next_valence_band_of_its_spin_eV": 0.0}, "structure": {"cell": {"a": 9.782}, "sites": [["U", "12a", 0.375, 0, 0.25], ["Pd", "12b", 0.875, 0, 0.25], ["Sb", "16c", 0.0845, 0.0845, 0.0845]], "relaxed_in": "r²SCAN", "starting_structure": "a calculated one from the Materials Project"}, "ground_state": {"method": "r²SCAN", "program": "dft", "energy_above_hull_meV_per_atom": 0, "magnetic_order": "antiferromagnetic"}, "notes_on_the_results": {"notes": ["HSE06 puts a band edge in another valley, so the masses may differ from these.", "The gap of these bands, 0.18 eV, is well under HSE06's, 0.99, so their edges may be other states than the real ones, or have other shapes.", "The magnetic cell is twice as large as the crystal's primitive cell. That folds the bands, so the next band can be the same one, brought from another wavevector.", "The remaining notes are on the crystal's structure and ground state.", "In its magnetic order, a distortion shifts atoms by up to 0.04 Å, which is averaged out in the structure that is given.", "Without spin–orbit coupling, a narrow gap in r²SCAN of a compound of Sb, Te, Hg or Tl can be too wide as well as too narrow."], "on_the_method": {"known_error": "We have no test on magnets or on bands as narrow as its electrons' and holes', whose masses depend strongly on the functional, and whose real carriers often hop as small polarons."}}, "run_times": {"this_property": ["r²SCAN single point with band energies, 8 runs (40 atoms, 108 k-points, spin-polarised): from 7.3 min (bands at 24 k-points) to 19 min (bands at 160 k-points) on 16 vCPUs (AMD EPYC), summing to 1.8 h.", "BoltzTraP2, band interpolation and Boltzmann transport (40 atoms, 50 bands, 415 irreducible k-points): 6 s on 4 vCPUs (Intel Xeon).", "Together these used 29 vCPU-hours."]}}